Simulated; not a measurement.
{"formula": "Sr5Mo2N7", "space_group": "P-1", "property": "effective masses", "method": {"name": "r²SCAN without spin–orbit coupling or phonons, as the bare bands' conductivity masses, averaged over each edge's carriers at 300 K", "program": "The DFT code and BoltzTraP2 26.3.1", "known_error": "We have no test on bands as narrow as its holes', whose masses depend strongly on the functional, and whose real carriers often hop as small polarons, while in our tests the electrons' masses of 12 semiconductors were 8% off HSE06's."}, "notes": ["A carrier's mass is the harmonic mean over directions.", "The distance to the next band is the least at one k-point, among the states within 0.1 eV of the edge.", "A density-of-states mass gives the effective density of states at 300 K, and can lie under the conductivity mass where a band isn't parabolic.", "Values are capped at 50 mₑ. A heavier mass is only rough, and the interpolation's noise can make it far too light.", "Coordinates of k are in the reciprocal axes of the conventional cell.", "The remaining notes are on the crystal's structure and ground state.", "The gap in r²SCAN is typically 20 to 30% too narrow, by our tests."], "structure": {"cell": {"a": 6.453, "b": 9.26, "c": 9.316, "alpha": 64.71, "beta": 83.38, "gamma": 89.38}, "sites": [["Sr", "2i", 0.0959, 0.2087, 0.4241], ["Sr", "2i", 0.2057, 0.4158, 0.6483], ["Sr", "2i", 0.237, 0.0115, 0.0595], ["Sr", "2i", 0.3473, 0.5904, 0.1746], ["Sr", "2i", 0.3972, 0.845, 0.7383], ["Mo", "2i", 0.0783, 0.3563, 0.0252], ["Mo", "2i", 0.3802, 0.785, 0.4134], ["N", "2i", 0.0318, 0.5518, 0.8234], ["N", "2i", 0.0892, 0.8082, 0.9645], ["N", "2i", 0.15, 0.6729, 0.3989], ["N", "2i", 0.2694, 0.9491, 0.4584], ["N", "2i", 0.3476, 0.2991, 0.0514], ["N", "2i", 0.451, 0.1359, 0.783], ["N", "2i", 0.4672, 0.3465, 0.4223]], "relaxed_in": "r²SCAN", "starting_structure": "a measured one from the Crystallography Open Database"}, "values": {"electron_mass_mₑ": 1.8, "electron_masses_by_direction_mₑ": {"at 20° from the normal to the ac plane": 1.2, "at 20° from the normal to the bc plane": 1.8, "at 10° from c": 3.3}, "electron_density_of_states_mass_mₑ": 2.0, "effective_density_of_conduction_states_at_300_K_per_cm3": 6.9e+19, "conduction_bottom_at": "zone-boundary point k = (0.5, 0, 0.5)", "distance_to_the_next_conduction_band_eV": 0.12, "hole_mass_mₑ": 8.7, "hole_masses_by_direction_mₑ": {"at 8° from [1−10]": 5.7, "at 26° from a": 6.2, "normal to the ab plane": "over 50"}, "hole_density_of_states_mass_mₑ": 6.4, "effective_density_of_valence_states_at_300_K_per_cm3": 4.1e+20, "valence_top_at": "zone-boundary point k = (0.5, 0, 0.5)", "distance_to_the_next_valence_band_eV": 1.19}, "ground_state": {"method": "r²SCAN", "program": "dft", "energy_above_hull_meV_per_atom": 0, "magnetic_order": "none"}, "notes_on_the_results": {"notes": ["Holes, whose edge lies at the zone-boundary point k = (0.5, 0, 0.5): 5.68 mₑ at 8° from [1−10], 6.20 at 26° from a and 140 normal to the ab plane, with a harmonic mean of 8.71. Their density-of-states mass, with all bands and valleys, is 6.43 mₑ. At the edge's own wavevector, the next band lies 1.27 eV lower. Among the states within 0.1 eV of the edge, that vertical distance falls to about 1.19 eV."]}, "run_times": {"this_property": ["r²SCAN single point with band energies, 5 runs (28 atoms, 24 k-points): from 18 s (bands at 61 k-points) to 46 s (bands at 320 k-points) on 16 vCPUs (AMD EPYC), summing to 2.7 min.", "BoltzTraP2, band interpolation and Boltzmann transport (28 atoms, 4 bands, 508 irreducible k-points): 5 s on 4 vCPUs (AMD EPYC).", "Together these used 44 vCPU-minutes."]}}